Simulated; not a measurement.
{"fragment": "NiH(tmeda)Cl", "formula": "NiC6H17N2Cl", "abbreviations": {"tmeda": "tetramethylethylenediamine, C6H16N2"}, "face": "NiAl(110)", "about": "Part of a network of reactions for the thermal atomic layer deposition of NiAl on itself. The slab was cut from the crystal at rev-vdW-DF2's lattice (a = 2.881 Å), and is 6.2 Å thick, with its lowest 50% of atoms held and Al and Ni outermost. In rev-vdW-DF2 it had the lowest surface energy of 8 endings of 5 low-index faces that aren't polar, each in its smallest cell, at chemical potentials midway between those of the film's equilibria with its two neighbouring solids. In rev-vdW-DF2's tests of this slab with Cl, CO and an adatom, a finer k-mesh than the energies' moved an energy of adsorption by up to 0.02 eV (1.2%), a wider cell (where the site was the same) by 0.01 eV (1.1%), and more held layers by 0.04 eV (2.9%), where the percentages are of those energies' mean size.", "method": "Plane-wave PAW DFT. rev-vdW-DF2 made the structures and vibrations, from starts that learned potentials proposed, and r²SCAN+rVV10, optB88-vdW and RPBE are single points on those structures. optB88-vdW is close kin to rev-vdW-DF2, so their agreement shows little, and RPBE has no dispersion, so it binds large fragments too weakly. A star marks what is adsorbed. Each fragment is alone in its cell on a clean face, where a film that grows is crowded and rough. Energies are electronic, with no zero-point energy unless they say so. The slab is Al56Ni56, with its lowest 56 atoms held, in a cell of 1.64 nm² by 25 Å, with a dipole correction. Its k-mesh is 2×2 shifted for structures and 3×3 for energies, which are extrapolated from a Gaussian smearing of 0.2 eV. Each energy had a search for lower electronic states. rev-vdW-DF2's also tested for a magnet, and the other methods have spin only where it found one. Free molecules and solids were relaxed in rev-vdW-DF2 too, in cells and meshes of their own, and each method has one cutoff for them and the slab. Atoms count as bonded within 1.22 times the sum of their covalent radii plus 0.1 Å, and hollows of different stacking aren't told apart. Wavenumbers are with the slab held still, so by the reduced mass the stretch of a bond to one of its atoms is too low, by up to about half where that atom is much the lighter.", "search": "The learned potential PET-MAD relaxed 112 starts, which were made by docking it at random sites. It then tried 96 changes to the lowest. Another learned potential relaxed 144 more starts. DFT relaxed 4 of the proposed structures.", "known_errors": ["Against 9 binding energies of H, O and small molecules on Ru, Rh and Ir, derived from measurements, the mean absolute error was 0.33 eV (29% of the mean size) in rev-vdW-DF2, 0.49 (43%) in r²SCAN+rVV10, 0.33 (29%) in optB88-vdW and 0.29 (25%) in RPBE. In rev-vdW-DF2, all of them were too strong. RPBE's error is mostly that of NH₃ and two alkanes, which it binds too weakly or not at all. In rev-vdW-DF2, 7 differences between them of over 0.2 eV (0.61 on average) were 25% off, and 100% had the right sign. So rev-vdW-DF2 missed our pass mark (0.2 eV and 25%, with differences under 50% off and 85% right in sign). Trends between faces are barely tested. No measured case had a halogen, a precursor or a large ligand, or was on Mo or a compound.", "In all 26 whole reactions that were checked against tabulated enthalpies (of metal halides, carbonyls and RuO₄), all four methods put the way from the gaseous precursor to the film too far uphill, by a mean 1.6 to 1.9 eV a molecule (47% to 57% of the mean size). Their spread doesn't show this error, and how it's shared among the steps is unknown.", "A random 75 early fragments were searched again, about three times as hard and from another seed. In rev-vdW-DF2 that found a state over 0.1 eV lower (3% of a mean formation energy) in 6 of them, by at most 0.8 eV. The larger ones among them had had about 50 to 65 starts on PET-MAD, where later ones have 112."], "first_starts_that_became_something_else_on_PET-MAD": {"NiH(tmeda)* + Cl*": 75}, "formation_energy_eV": {"reaction": "Ni(solid) + 6 CH4(g) + 2 NH3(g) + HCl(g) → NiH(tmeda)Cl* + 7 H2(g)", "rev-vdW-DF2": 3.13, "r²SCAN+rVV10": 3.56, "optB88-vdW": 2.89, "RPBE": 6.36, "range": "3.47 eV, 87% of their mean size (0.67 eV without RPBE)", "signs": "agree"}, "in_rev-vdW-DF2": {"bonded": "Ni to 1 Al and 2 Ni; Cl to 1 Al; H to 1 Ni", "bonds_to_the_slab_Å": {"Ni1–Al(s)": [2.43], "Ni1–Ni(s)": [2.51, 2.64], "Cl26–Al(s)": [2.35], "H27–Ni(s)": [1.62]}, "own_bonds_Å": {"Ni1–N6": 2.26, "C2–N6": 1.48, "N6–C7": 1.48, "N6–C11": 1.48, "C11–C14": 1.51, "Ni1–N17": 2.23, "C14–N17": 1.48, "N17–C18": 1.47, "N17–C22": 1.48, "Ni1–Cl26": 2.34, "Ni1–H27": 1.56}, "bader_charge_e": -0.69, "bader_charges_e": {"Ni1": 0.14, "C2": 0.3, "N6": -0.94, "C7": 0.3, "C11": 0.32, "C14": 0.31, "N17": -0.93, "C18": 0.29, "C22": 0.3, "Cl26": -0.72}, "work_function_eV": {"clean": 4.87, "with_it": 3.74}, "d_band_centre_of_the_bonded_atoms_when_clean_eV": -1.54, "largest_move_of_a_slab_atom_Å": 0.1, "poses_and_their_eV_above_it_on_the_structures_mesh": [["Ni to 1 Al and 2 Ni; Cl to 1 Al; H to 1 Ni", 0.0], ["Ni to 2 Al and 1 Ni; Cl to 1 Ni; H to 1 Ni", 0.07]], "structure_Å": "Ni1 0.00 0.00 1.89; C2 -0.82 2.56 3.51; H3 -1.34 3.03 2.66; H4 0.25 2.75 3.40; H5 -1.19 3.03 4.44; N6 -1.11 1.11 3.51; C7 -2.57 0.93 3.54; H8 -3.00 1.36 4.46; H9 -3.02 1.44 2.67; H10 -2.82 -0.14 3.48; C11 -0.53 0.47 4.71; H12 -0.86 1.00 5.63; H13 -0.94 -0.56 4.77; C14 0.98 0.43 4.65; H15 1.38 0.04 5.61; H16 1.38 1.45 4.54; N17 1.48 -0.38 3.52; C18 2.85 0.04 3.21; H19 2.86 1.08 2.84; H20 3.27 -0.62 2.43; H21 3.50 -0.03 4.11; C22 1.52 -1.81 3.90; H23 0.54 -2.16 4.24; H24 2.27 -1.96 4.70; H25 1.81 -2.41 3.02; Cl26 -1.23 -1.95 2.29; H27 0.81 1.28 1.50; Al(s) 1.07 -1.12 0.02; Ni(s) 1.03 1.41 -0.10; Ni(s) -1.35 -0.19 -0.22; Al(s) -1.34 -2.79 0.09"}, "run_times": ["a search for a fragment's poses with the learned potential PET-MAD (139 atoms): 1,006 s on 16 vCPUs (AMD EPYC).", "relaxations with a learned potential, and not DFT (139 atoms): 40 s on one shared H100.", "rev-vdW-DF2 relaxation of a slab, 5 runs (112 to 139 atoms): 39 to 1,474 s each on 16 vCPUs (AMD EPYC, Intel Xeon).", "rev-vdW-DF2 single point on a slab, with a search for lower electronic states, 3 runs (112 to 139 atoms): 30 to 435 s each on 16 vCPUs (AMD EPYC).", "r²SCAN+rVV10 single point on a slab, with a search for lower electronic states, 2 runs (112 to 139 atoms): 181 to 391 s each on 16 vCPUs (AMD EPYC, Intel Xeon).", "optB88-vdW single point on a slab, with a search for lower electronic states, 2 runs (112 to 139 atoms): 49 to 176 s each on 16 vCPUs (AMD EPYC, Intel Xeon).", "RPBE single point on a slab, with a search for lower electronic states, 2 runs (112 to 139 atoms): 39 to 81 s each on 16 vCPUs (AMD EPYC, Intel Xeon).", "rev-vdW-DF2 force constants of an adsorbate by finite differences in the DFT code, 5 runs (139 atoms): 757 to 1,380 s each on 16 vCPUs (AMD EPYC, Intel Xeon)."]}